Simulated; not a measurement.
{"formula": "TlCl4", "space_group": "C2/m", "property": "electric field gradients and quadrupole couplings", "method": {"name": "r²SCAN+rVV10", "program": "dft", "known_error": "In our tests on 74 crystals, 83 quadrupole couplings of various elements lay typically 10% from the measured ones, and within 25% four times in five, though small ones can be far off."}, "notes": ["The gradients are for atoms at rest. Vzz is the tensor's principal value of largest size. A coupling is the size of eQVzz/h, for the isotope's tabulated quadrupole moment Q (Stone, IAEA, INDC(NDS)-0833, 2021). A site's number counts its element's sites in the structure's order.", "Spin–orbit coupling is left out, which can move the gradients at and beside Tl. In our tests it moved some heavy elements' by next to nothing, and Bi's in Bi₂Se₃ by over half.", "We haven't compared a gradient at Tl with measurement, so the known error doesn't cover it.", "The remaining notes are on the crystal's structure and ground state.", "The gap of a halide in r²SCAN+rVV10 is typically 25 to 35% too narrow, by our tests."], "values": {"sites": {"Tl": {"Vzz_1e21_V_per_m2": 1.65, "asymmetry": 0.43}, "Cl1": {"Vzz_1e21_V_per_m2": -14.8, "asymmetry": 0.34, "Vzz_axis": "at 90° to its shortest bond (to Tl)", "isotope": "35Cl", "quadrupole_coupling_size_MHz": 29.3, "highest_NQR_line_MHz": 14.9}, "Cl2": {"Vzz_1e21_V_per_m2": 56.3, "asymmetry": 0.01, "Vzz_axis": "towards a neighbouring Cl", "isotope": "35Cl", "quadrupole_coupling_size_MHz": 111, "highest_NQR_line_MHz": 55.6}, "Cl3": {"Vzz_1e21_V_per_m2": -14.9, "asymmetry": 0.38, "Vzz_axis": "at 90° to its shortest bond (to Tl)", "isotope": "35Cl", "quadrupole_coupling_size_MHz": 29.3, "highest_NQR_line_MHz": 15.0}}}, "structure": {"cell": {"a": 6.583, "b": 11.387, "c": 8.793, "beta": 102.04}, "sites": [["Tl", "4g", 0, 0.1673, 0], ["Cl", "4i", 0.1059, 0, 0.8288], ["Cl", "4i", 0.3517, 0, 0.5085], ["Cl", "8j", 0.1277, 0.3239, 0.8256]], "relaxed_in": "r²SCAN+rVV10", "starting_structure": "a calculated one from the Open Quantum Materials Database"}, "ground_state": {"method": "r²SCAN+rVV10", "program": "dft", "energy_above_hull_meV_per_atom": 37, "magnetic_order": "none"}, "notes_on_the_results": {"notes": ["By Löwdin's projections, Cl1's p orbital along the axis of Vzz holds 1.94 electrons, and the two across it 1.70 each on average; Cl2's p orbital along the axis of Vzz holds 1.05 electrons, and the two across it 1.98 each on average; Cl3's p orbital along the axis of Vzz holds 1.94 electrons, and the two across it 1.69 each on average. These counts move charge from anions to cations, so they compare only between sites with like neighbours, and to about 0.03 electron. In our tests such counts followed large changes of a gradient, but not always those of about 10%."]}, "run_times": {"this_property": ["r²SCAN+rVV10 single point with electric field gradients (10 atoms, 135 k-points): 9 s on 16 vCPUs (Intel Xeon).", "r²SCAN+rVV10 single point (10 atoms, 135 k-points): 12 s on 16 vCPUs (Intel Xeon).", "Together these used 5.6 vCPU-minutes."]}}